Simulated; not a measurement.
{"material": "amorphous Ta₀.₆Zr₀.₄O₂.₃ on GaN", "family": "amorphous insulators on GaN and silicon carbide", "design": {"channel": "GaN", "host": "Ta", "guest": "Zr", "share": 0.4, "nitrogen": 0}, "what": "one cell of amorphous Ta₀.₆Zr₀.₄O₂.₃", "formula": "Ta18Zr12O69", "method": "Quenched from the melt with the learned potential PET-MAD, which also gave the vibrations, and relaxed with its cell in r²SCAN (our DFT code). The gap with vibrations is from one snapshot, so its difference from the gap at rest is noisy. A gap is at Γ. It passes over one filled level for every 20 anions, and up to as many empty ones that are spread over fewer than ten atoms. The optical permittivity is from r²SCAN in VASP.", "check_against_measurements": {"summary": "Barriers for holes were compared with 18 photoemission values from three groups, mostly of simple oxides on GaN. A change of insulator within one group's values was 0.63 eV off, against 1.03 eV for predicting no change, but among the metal oxides alone it was hardly better than predicting no change. Barriers for electrons failed the same check (1.6 eV off, no better than no change), and oxynitrides, the interface's own dipole and the other properties are unchecked.", "properties": {"barrier for holes": {"bar": "missed, with an error in a change of 0.63 eV, where 0.5 was allowed and predicting no change gives 1.03", "least_change_taken_as_resolved": "0.65 eV"}}, "failed": {"barrier for electrons": "an error in a change of 1.63 eV, against a bar of 0.50 and 1.60 for predicting no change"}}, "known_limit": "Against 12 measured cases on GaN and SiC, ten of this method's conduction edges were within about 0.8 eV, as often high as low. MgO's was about 3 eV too low, and that of an oxide of Al and Ti 1.5 eV too high. So a change in the barrier for electrons between insulators was no better than predicting none.", "caveats": ["By our own rule, a cell is partly crystallised if its cations' strongest Bragg peak is over half a perfect crystal's. Glassy ones have 0.15 to 0.4 of it, and some lie between.", "The hybrid's gaps of these glasses can miss those of real films by about 2 eV either way. Silica's is 9.9 eV against a measured 8.9 (Afanas'ev and Stesmans, 2000), and MgO's barriers on GaN are 2.3 eV for holes and 0.1 for electrons, against a measured 1.2 and 2.8 (Supardan and colleagues, 2019)."], "quench_ps": 14.4, "partly_crystallised": false, "density_g_cm3": 6.756, "optical_permittivity_zz": 4.318, "gap_ev": {"r2scan": 3.945, "hse06": 5.031, "dielectric_dependent_pbe0": 5.628, "dielectric_dependent_pbe0_with_vibrations": 5.302}, "cations": {"Ta": {"anions_around": 5.944, "median_bond_angstrom": 1.977}, "Zr": {"anions_around": 6.25, "median_bond_angstrom": 2.117}}, "largest_force_left_ev_angstrom": 0.03, "structure_from_learned_potential": {"lattice_angstrom": [[11.051, 0.0, 0.0], [0.0, 11.051, 0.0], [0.0, 0.0, 11.051]], "sites_fractional": [["Ta", 0.0928, 0.1319, 0.4979], ["O", 0.0622, 0.2162, 0.9953], ["O", 0.9679, 0.1707, 0.6245], ["O", 0.051, 0.9628, 0.0966], ["Ta", 0.3592, 0.9588, 0.3641], ["Zr", 0.6358, 0.182, 0.4339], ["Zr", 0.2604, 0.0004, 0.8423], ["Ta", 0.3858, 0.8126, 0.6539], ["O", 0.9809, 0.2959, 0.4215], ["O", 0.2193, 0.8377, 0.7445], ["O", 0.366, 0.636, 0.3682], ["Zr", 0.783, 0.8492, 0.7867], ["O", 0.6956, 0.0085, 0.3927], ["O", 0.6488, 0.8019, 0.9122], ["O", 0.5263, 0.2702, 0.5569], ["Zr", 0.9641, 0.884, 0.544], ["Zr", 0.5061, 0.672, 0.26], ["O", 0.5469, 0.8192, 0.5959], ["Ta", 0.8832, 0.3548, 0.2786], ["O", 0.7453, 0.1613, 0.5921], ["O", 0.9921, 0.4161, 0.6451], ["O", 0.2238, 0.5027, 0.5359], ["O", 0.5334, 0.5438, 0.1039], ["O", 0.5666, 0.4836, 0.3279], ["O", 0.3467, 0.6982, 0.1172], ["Ta", 0.2739, 0.4942, 0.3692], ["O", 0.7994, 0.8654, 0.1753], ["O", 0.3394, 0.1397, 0.7127], ["Zr", 0.0732, 0.7397, 0.8025], ["Ta", 0.8795, 0.302, 0.5762], ["Ta", 0.3668, 0.2208, 0.5344], ["O", 0.3472, 0.4526, 0.1985], ["O", 0.653, 0.677, 0.3841], ["O", 0.8373, 0.1639, 0.8762], ["Ta", 0.5137, 0.1202, 0.1179], ["Ta", 0.3505, 0.5381, 0.0455], ["O", 0.4956, 0.8523, 0.3462], ["Ta", 0.3843, 0.2613, 0.8373], ["O", 0.9925, 0.3748, 0.1533], ["O", 0.25, 0.1083, 0.4228], ["Ta", 0.0659, 0.3829, 0.9815], ["O", 0.2447, 0.8866, 0.2634], ["O", 0.3765, 0.6485, 0.6682], ["O", 0.9789, 0.0324, 0.4021], ["O", 0.4653, 0.0856, 0.4573], ["O", 0.5539, 0.237, 0.8151], ["Zr", 0.8161, 0.5206, 0.7724], ["O", 0.7417, 0.383, 0.1701], ["O", 0.5555, 0.237, 0.2703], ["O", 0.0888, 0.0195, 0.8717], ["O", 0.1187, 0.5316, 0.3242], ["O", 0.5677, 0.7937, 0.1254], ["Zr", 0.9819, 0.6628, 0.36], ["O", 0.7822, 0.8665, 0.6036], ["O", 0.7804, 0.3415, 0.7182], ["Zr", 0.448, 0.8098, 0.975], ["Ta", 0.7078, 0.1713, 0.7644], ["O", 0.7416, 0.3586, 0.4611], ["O", 0.3579, 0.3771, 0.6912], ["O", 0.8619, 0.8153, 0.3952], ["O", 0.8946, 0.1179, 0.1284], ["O", 0.8799, 0.6836, 0.8176], ["O", 0.3966, 0.0618, 0.2168], ["O", 0.531, 0.9929, 0.0001], ["O", 0.3168, 0.8826, 0.5145], ["O", 0.9636, 0.8729, 0.7315], ["Zr", 0.6689, 0.844, 0.4618], ["O", 0.7968, 0.5712, 0.5891], ["Ta", 0.6781, 0.5243, 0.4764], ["Ta", 0.5767, 0.3909, 0.1814], ["O", 0.1848, 0.5035, 0.0242], ["Ta", 0.9599, 0.0777, 0.977], ["O", 0.4271, 0.895, 0.8025], ["Ta", 0.6919, 0.9034, 0.054], ["O", 0.6796, 0.0096, 0.7708], ["O", 0.4015, 0.4231, 0.9127], ["O", 0.0461, 0.7284, 0.5155], ["Zr", 0.4756, 0.5263, 0.7581], ["O", 0.108, 0.7466, 0.9741], ["O", 0.0513, 0.7416, 0.2176], ["Zr", 0.8436, 0.0201, 0.2727], ["O", 0.557, 0.5174, 0.584], ["O", 0.34, 0.3367, 0.413], ["O", 0.4161, 0.6445, 0.9026], ["O", 0.336, 0.1465, 0.9497], ["O", 0.135, 0.5744, 0.7568], ["O", 0.6465, 0.5376, 0.8144], ["O", 0.1131, 0.9964, 0.5866], ["Ta", 0.1519, 0.8361, 0.1171], ["O", 0.6703, 0.0557, 0.155], ["O", 0.8622, 0.5175, 0.3395], ["Ta", 0.1665, 0.4273, 0.6774], ["O", 0.8351, 0.9388, 0.9475], ["O", 0.1794, 0.3428, 0.8395], ["O", 0.1841, 0.2631, 0.5817], ["O", 0.7977, 0.1999, 0.3192], ["O", 0.5187, 0.2806, 0.0532], ["O", 0.9348, 0.4437, 0.9034], ["O", 0.2892, 0.9036, 0.0021]]}, "structure_after_r2scan": {"lattice_angstrom": [[10.822, 0.241, 0.141], [0.241, 11.234, -0.054], [0.141, -0.054, 11.036]], "sites_fractional": [["Ta", 0.0871, 0.1314, 0.5023], ["O", 0.0535, 0.2179, 0.9758], ["O", 0.9715, 0.1829, 0.6359], ["O", 0.0299, 0.9598, 0.1183], ["Ta", 0.3601, 0.9612, 0.3643], ["Zr", 0.6403, 0.1756, 0.4322], ["Zr", 0.2633, 0.001, 0.847], ["Ta", 0.3886, 0.8109, 0.6524], ["O", 0.9818, 0.2873, 0.4236], ["O", 0.2204, 0.839, 0.7469], ["O", 0.3616, 0.6355, 0.3624], ["Zr", 0.7794, 0.8586, 0.7812], ["O", 0.707, 0.005, 0.3878], ["O", 0.6493, 0.8058, 0.9087], ["O", 0.5278, 0.2626, 0.5608], ["Zr", 0.9701, 0.8799, 0.5408], ["Zr", 0.5079, 0.6719, 0.2595], ["O", 0.5538, 0.8129, 0.5927], ["Ta", 0.8799, 0.3478, 0.2802], ["O", 0.7518, 0.1668, 0.589], ["O", 0.9863, 0.4238, 0.6499], ["O", 0.2219, 0.5044, 0.5333], ["O", 0.5336, 0.5424, 0.1018], ["O", 0.5631, 0.4867, 0.3285], ["O", 0.3411, 0.6991, 0.1165], ["Ta", 0.2822, 0.4895, 0.3658], ["O", 0.7992, 0.8645, 0.1791], ["O", 0.3365, 0.1425, 0.7135], ["Zr", 0.0754, 0.7422, 0.8064], ["Ta", 0.8764, 0.3095, 0.5805], ["Ta", 0.3661, 0.2178, 0.5358], ["O", 0.3577, 0.4447, 0.1957], ["O", 0.6562, 0.6749, 0.3792], ["O", 0.8277, 0.1659, 0.8757], ["Ta", 0.5138, 0.1225, 0.121], ["Ta", 0.3509, 0.5411, 0.0429], ["O", 0.5011, 0.8527, 0.3423], ["Ta", 0.3668, 0.2658, 0.8383], ["O", 0.9963, 0.3678, 0.1553], ["O", 0.2499, 0.1082, 0.4279], ["Ta", 0.0627, 0.3827, 0.9863], ["O", 0.2465, 0.8933, 0.2631], ["O", 0.3784, 0.6499, 0.6654], ["O", 0.9815, 0.0287, 0.4026], ["O", 0.4699, 0.0819, 0.4574], ["O", 0.5451, 0.2442, 0.8136], ["Zr", 0.8213, 0.5275, 0.7713], ["O", 0.7391, 0.3787, 0.1749], ["O", 0.5561, 0.2374, 0.2722], ["O", 0.0858, 0.0062, 0.8833], ["O", 0.124, 0.5184, 0.3192], ["O", 0.569, 0.7857, 0.121], ["Zr", 0.9869, 0.6536, 0.3633], ["O", 0.7843, 0.8753, 0.5979], ["O", 0.7731, 0.3469, 0.7223], ["Zr", 0.4501, 0.8054, 0.9739], ["Ta", 0.7012, 0.1779, 0.7599], ["O", 0.7425, 0.3576, 0.4573], ["O", 0.3548, 0.3784, 0.687], ["O", 0.867, 0.8024, 0.3959], ["O", 0.8939, 0.1371, 0.1258], ["O", 0.8806, 0.6878, 0.8122], ["O", 0.3952, 0.0684, 0.2231], ["O", 0.5265, 0.989, 0.0089], ["O", 0.3198, 0.8842, 0.5152], ["O", 0.9636, 0.8726, 0.7289], ["Zr", 0.6767, 0.843, 0.4532], ["O", 0.7963, 0.5692, 0.5855], ["Ta", 0.6809, 0.5247, 0.4708], ["Ta", 0.5671, 0.3888, 0.1836], ["O", 0.1853, 0.4962, 0.0308], ["Ta", 0.9507, 0.0834, 0.9736], ["O", 0.4287, 0.8932, 0.8025], ["Ta", 0.6906, 0.9001, 0.0572], ["O", 0.6748, 0.019, 0.768], ["O", 0.4031, 0.426, 0.9101], ["O", 0.0549, 0.7227, 0.5135], ["Zr", 0.4754, 0.5233, 0.7544], ["O", 0.1068, 0.7512, 0.9792], ["O", 0.0643, 0.7357, 0.2257], ["Zr", 0.8585, 0.0209, 0.2598], ["O", 0.5566, 0.5112, 0.5801], ["O", 0.3441, 0.3321, 0.4125], ["O", 0.4116, 0.6442, 0.9016], ["O", 0.3276, 0.1494, 0.9503], ["O", 0.137, 0.5745, 0.7606], ["O", 0.6451, 0.5481, 0.8089], ["O", 0.1083, 0.9967, 0.5896], ["Ta", 0.1488, 0.8374, 0.1226], ["O", 0.6755, 0.0553, 0.1511], ["O", 0.8634, 0.5105, 0.3423], ["Ta", 0.1675, 0.4305, 0.6735], ["O", 0.8303, 0.944, 0.9477], ["O", 0.1852, 0.3443, 0.8402], ["O", 0.1817, 0.2663, 0.5811], ["O", 0.8011, 0.195, 0.3199], ["O", 0.5164, 0.2784, 0.0555], ["O", 0.9325, 0.4513, 0.9103], ["O", 0.2874, 0.9046, 0.0051]]}, "run_times": ["r²SCAN and HSE06 on the channel's crystal in our DFT code (4 atoms): 11 s on 16 vCPUs (Intel Xeon).", "melt, quench and vibrations of the glass with PET-MAD, 6 runs (99 atoms): 1,758 to 2,033 s each on 4 vCPUs (AMD EPYC).", "r²SCAN relaxation of the glass in our DFT code, 6 runs (99 atoms): 160 to 727 s each on 16 vCPUs (AMD EPYC, Intel Xeon).", "levels of the glass in our DFT code, once with HSE06 and twice with dielectric-dependent PBE0, 6 runs (99 atoms): 276 to 419 s each on 16 vCPUs (AMD EPYC, Intel Xeon).", "melt and quench of the insulator on the channel with PET-MAD, 10 runs (276 atoms): 641 to 2,430 s each on 16 vCPUs (AMD EPYC, Intel Xeon).", "r²SCAN relaxation of the stack in our DFT code, 10 runs (366 atoms): 401 to 591 s each on 16 vCPUs (AMD EPYC, Intel Xeon)."]}